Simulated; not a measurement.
{"formula": "Mg3Se2S", "space_group": "Cc", "property": "point defect", "of": {"defect": "interstitial S"}, "method": {"name": "r²SCAN+rVV10 supercell at one k-point, searched from several starting structures in PBEsol, corrected for its size, and set against HSE06's band edges", "program": "VASP 6.6.1, with our DFT code for the band edges and the permittivity, and pydefect 0.10.1 for the correction", "known_error": "This sort of defect wasn't checked systematically, but donors' levels deeper than 0.1 eV were 0.4 eV from measured ones on average, and anion vacancies' 0.6 eV; formation energies were 0.5 eV off for Schottky and Frenkel pairs, nearly all in halides, and a like calculation of neutral oxygen vacancies was 0.8 eV off."}, "notes": ["Charges from +4 to −2 were calculated, in a supercell of 48 atoms whose images lie 10.9 Å apart. There, at one mean-value k-point, away from Γ, VASP relaxed 23 defect structures with PBEsol, and then, with r²SCAN+rVV10, the best at each charge that the defect held. A relaxation stops, often at its first step in the second functional, once it is predicted to gain under 4 meV more in the first or 8 meV in the second, and that gain is counted. One that runs out of steps may have up to 50 meV left. The size correction (after Kumagai and Oba) uses a static permittivity of 6.5.", "The remaining notes are on the crystal's structure and ground state.", "The gap in r²SCAN+rVV10 is typically 20 to 30% too narrow, by our tests."], "caution": "Some of these results are doubtful; see the notes after them.", "structure": {"cell": {"a": 7.143, "b": 12.379, "c": 7.138, "beta": 109.4}, "sites": [["Mg", "4a", 0, 0.0774, 0], ["Mg", "4a", 0.0032, 0.2436, 0.5133], ["Mg", "4a", 0.0176, 0.4162, 0.0138], ["Se", "4a", 0.3811, 0.0839, 0.1337], ["Se", "4a", 0.3824, 0.2525, 0.6336], ["S", "4a", 0.3818, 0.4186, 0.1342]], "relaxed_in": "r²SCAN+rVV10", "starting_structure": "a calculated one from the Alexandria database"}, "values": {"host_band_gap_eV": 3.85, "stable_charges": [0, -2], "further_charges_may_be_stable": true, "transition_levels": [{"charges": "0/-2", "above_valence_band_eV": 3.0, "below_conduction_band_eV": 0.85}], "formation_energy_with_fermi_level_at_valence_band_top_eV": {"0": 1.84, "-1": 5.05, "-2": 7.84}, "formation_energy_with_fermi_level_in_mid_gap_eV": 1.84, "growth_for_these_energies": {"favours_the_defect": "most", "chemical_potentials_from_elements_at_0_K_eV": {"S": -0.52}, "in_equilibrium_with": ["the phases into which the crystal would decompose, in its place", "solid MgS from the Materials Project", "solid MgSe from the Materials Project", "solid MgSe₂ from the Materials Project"]}, "opposite_growth": {"chemical_potentials_from_elements_at_0_K_eV": {"S": -3.4}, "in_equilibrium_with": ["the phases into which the crystal would decompose, in its place", "elemental Mg", "solid MgS from the Materials Project"], "adds_to_formation_energy_eV": 2.88}, "capture_of_a_carrier": {"charge_before": -2, "captures": "hole", "zero_phonon_line_eV": 2.79, "relaxation_energy_eV": 0.73, "mean_phonon_energy_meV": 26, "huang_rhys_factor": 28.3, "classical_barrier_to_nonradiative_capture_eV": 1.44, "emission_peak_if_radiative_eV": 2.06, "emission_width_at_300_K_eV": 0.48}}, "ground_state": {"method": "r²SCAN+rVV10", "program": "our DFT code", "energy_above_hull_meV_per_atom": 39, "magnetic_order": "none"}, "notes_on_the_results": {"notes": ["Aligned by the mean electrostatic potential, HSE06's valence-band top lies 0.36 eV below r²SCAN+rVV10's, and its conduction-band bottom 0.03 eV above r²SCAN+rVV10's, whose gap is 3.46 eV with the supercell's settings. Unless it is said below, a deep level stays put while those edges move, so its depth changes by that edge's shift.", "The level (0/−2) takes more than one electron at once (negative U), and there the charge −1 lies 0.21 eV higher.", "At a charge of −2, it has 4 Mg at 2.34 Å. At a charge of 0, it has 1 Se at 2.28 Å and 3 Mg at 2.40 to 2.53 Å, and one Se atom has moved 1.3 Å away from it. At a charge of +1, with one unpaired electron and 53% of the atoms' spin on one Se, it has 1 Se at 2.23 Å and 3 Mg at 2.48 to 2.56 Å, and one Se atom has moved 1.4 Å away from it. At a charge of +2, it has 2 Se at 2.28 Å, and one Mg atom has moved 2.1 Å away from it.", "These energies put the crystal 39 meV per atom above its competing phases of other formulas, so it is taken as level with them, which narrows the chemical potentials' range or fixes them. From its element at 0 K, whatever else that would form, it costs 0.52 eV less.", "At a charge of −2 the defect can capture a hole from the valence-band top, which frees 2.79 eV. The atoms then move, by 5.4 amu^½ Å in mass-weighted distance, and give 0.73 eV to phonons, so the emission peaks at 2.06 eV. Of that relaxation, 0.17 eV is the correction for the cell's size, mostly for the ions' polarisation beyond it. The motion and its forces are only those within the cell. By the forces that set off that motion, the phonons' mean energy is 26 meV, and so the Huang–Rhys factor is 28. That makes the band 0.33 eV wide at half its height in the cold, and 0.48 eV at 300 K. The two states' parabolas cross 1.4 eV up, which is the classical barrier to capture without light. Any error in HSE06's gap passes into these energies. This capture is at the level (−1/−2), 2.79 eV above the valence-band top and 1.06 eV below the conduction-band bottom. That isn't among the levels above, since the state at a charge of −1 misses being stable by 0.21 eV where it comes nearest. In that state, with one unpaired electron and 75% of the atoms' spin on one S and one Se, it has 4 Mg at 2.42 Å and 1 Se at 2.88 Å. Stiff modes rule the phonons' mean energy, so the Huang–Rhys factor is a lower bound. The hole is taken from its band's edge, though by this method it first traps itself in this crystal, by perhaps 0.17 eV, which would lower the zero-phonon line by as much. In our tests in GaN, this method's emission peaks were 0.15 to 0.9 eV too low.", "At a charge of +4 at least one starting structure didn't settle, or rearranged the whole cell, and is left out.", "At a charge of +1, but for the move of the valence-band top to HSE06's, holes are bound hardly more deeply than in the perfect crystal, if at all, and may lie on the host. So that charge isn't counted. Whether a charge more positive than 0 is stable isn't known, since that turns on an energy that this method can't give.", "These numbers aren't settled, and are only for information. With the Fermi level at the valence-band top, the formation energy came out at 2.75 eV at a charge of +4, 1.20 eV at +3, 0.67 eV at +2 and 1.20 eV at +1. Counted from the valence-band top, the runs put the level (+2/+1) at 0.53 eV and the level (+1/0) at 0.65 eV.", "Each charge's spin was chosen at a k-point that splits degenerate levels, and in PBEsol unless another came close there, so a higher one may be the true one. Only its likeliest places were calculated, so a lower one may have been missed. At a charge of +2 it has pushed one Mg so far that it may have taken that atom's site, and left that atom as the interstitial. The two may then cost less apart. Only the nearest neighbours are listed, so longer bonds may be left out. HSE06 often makes so wide a gap too narrow, by a few tenths of an eV or, in the widest, by over 2 eV, so levels may lie further from one edge or both than is given, and one just inside the true gap may be missed. The edges' error also passes into the formation energies of charged states, and of those with a shallow or localised carrier."]}, "run_times": {"this_property": ["Our DFT code, r²SCAN single point (12 atoms, 36 k-points): 11 s on 4 vCPUs (Intel Xeon Platinum 8488C).", "Our DFT code, r²SCAN single point (12 atoms, 135 k-points): 3 s on one H100 GPU.", "Our DFT code, r²SCAN single point with band energies, 3 runs (12 atoms): from 11 s (36 k-points, bands at 13 k-points) to 34 s (36 k-points, bands at 78 k-points) on 4 vCPUs, summing to 62 s.", "Our DFT code, HSE06 single point with band energies (12 atoms, 3×3×3 k-mesh, bands at 3 k-points): 65 s on 16 vCPUs (AMD EPYC).", "Our DFT code, r²SCAN DFPT Γ-point phonons, permittivity and Born charges with their ground state (12 atoms, 36 k-points, further k-points of its own for the field's response): 52 s on 16 vCPUs (AMD EPYC).", "pydefect, finite-size charge corrections, 26 runs: 2 to 3 s each on 4 vCPUs, summing to 64 s.", "Its runs, timed or not, include those on the perfect crystal, and any on an element, but not those behind its hull of competing phases."]}}